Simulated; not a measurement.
{"formula": "NiCo3Te8", "space_group": "C2/m", "property": "relaxed structure and formation energy", "method": {"name": "r²SCAN+rVV10", "program": "dft", "known_error": "On layered crystals in our tests, it missed measured formation enthalpies by 0.08 eV per atom and volumes by 1.9% on average. Its competing phases and elements may have used any of our builds. Put on one zero, their energies agreed within 0.13 meV per atom in nine of ten, but about one magnetic run in fifty ended in another state."}, "notes": ["A learned potential took the relaxation's first steps, and DFT finished it. No distortion of lower symmetry was looked for, except any that an order of spins or orbitals brings, so the crystal may be unstable against one.", "The values with spin–orbit coupling rest on a further run, with no atom moved. All the others leave it out.", "The hull is built from a list of measured and predicted phases of these elements, in the same method. Most of those were relaxed by a learned potential and then loosely by DFT, which in a few left the potential's cell as it was.", "In our tests the cohesive energies of 22 transition metals missed by 0.4 eV per atom on average, and a compound carries its elements' errors in proportion.", "The states at the Fermi level are averaged over about 0.1 eV.", "A label such as Co1 counts that element's sites, in the structure's order.", "The formation energy is relative to ferromagnetic fcc Ni, ferromagnetic fcc Co (lower in r²SCAN+rVV10 than its usual form) and trigonal Te.", "Our list of phases has no other structure of this formula, so none was compared."], "structure": {"cell": {"a": 10.965, "b": 7.557, "c": 8.519, "beta": 129.79}, "sites": [["Co", "2a", 0, 0, 0], ["Co", "4f", 0.25, 0.25, 0.5], ["Ni", "2b", 0, 0.5, 0], ["Te", "4i", 0.0471, 0, 0.3345], ["Te", "4i", 0.4499, 0, 0.6613], ["Te", "8j", 0.2021, 0.247, 0.1676]], "relaxed_in": "r²SCAN+rVV10", "before_relaxation": {"source": "a guess, made by putting other elements into a known structure and scaling its cell", "space_group": "C2/m", "cell": {"a": 10.824, "b": 7.668, "c": 8.525, "beta": 128.7}, "sites": [["Co", "2a", 0, 0, 0], ["Co", "4f", 0.25, 0.25, 0.5], ["Ni", "2b", 0, 0.5, 0], ["Te", "4i", 0.049, 0, 0.3359], ["Te", "4i", 0.4446, 0, 0.6464], ["Te", "8j", 0.2079, 0.2376, 0.1729]]}}, "values": {"formation_energy_eV_per_atom": -0.2, "energy_above_hull_meV_per_atom": 8, "cohesive_energy_eV_per_atom": 3.53, "band_gap_eV": 0.0, "states_at_fermi_level_per_eV_per_atom": 0.39, "unenhanced_sommerfeld_coefficient_mJ_per_K2_per_mol_of_atoms": 0.91, "density_g_per_cm3": 7.69, "volume_Å3_per_atom": 22.6, "magnetic_order": "none", "formation_energy_with_spin_orbit_eV_per_atom": -0.201, "band_gap_with_spin_orbit_eV": 0.0, "states_at_fermi_level_with_spin_orbit_per_eV_per_atom": 0.38, "dimensions_of_bonding": 2, "is_polar": false, "nearest_neighbours_Å": {"Co–Te": 2.53, "Ni–Te": 2.56}, "neighbours": {"Co1": "6 Te (4 at 2.53 and 2 at 2.55 Å) [CoTe₆ octahedron, angles 84 to 96°]", "Co2": "6 Te (4 at 2.53 and 2 at 2.55 Å) [CoTe₆ octahedron, angles 84 to 96°]", "Ni": "6 Te (4 at 2.56 and 2 at 2.57 Å) [NiTe₆ octahedron, angles 83 to 97°]", "Te1": "3 Co at 2.55 Å", "Te2": "2 Co at 2.53 Å and 1 Ni at 2.57 Å", "Te3": "2 Co at 2.53 Å and 1 Ni at 2.56 Å"}, "shortest_distances_of_other_pairs_Å": {"Co–Co": 3.78, "Co–Ni": 3.78}, "lowest_mixture_of_other_formulas": [{"formula": "CoTe2", "space_group": "Pnnm", "share_of_atoms": 0.5, "formation_energy_eV_per_atom": -0.192, "structure_is_from": "the Materials Project"}, {"formula": "NiCoTe4", "space_group": "P2/m", "share_of_atoms": 0.5, "formation_energy_eV_per_atom": -0.223, "structure_is_from": "the Materials Project"}], "energy_above_that_mixture_meV_per_atom": 8}, "notes_on_the_results": {"notes": ["Through its 6 Te, each Co shares edges with 4 Co and 2 Ni. Through its 6 Te, Ni shares edges with 6 Co.", "The strongest bonds, judged by their lengths, form layers, and the shortest contact between those is Te–Te at 3.55 Å.", "No lower state came from starting with parallel or opposed spins."]}, "run_times": {"relaxation_and_ground_state": ["The learned potential PET-OMat, first guess at the structure, which DFT may not use (12 atoms): 14 s on 4 vCPUs (AMD EPYC).", "r²SCAN+rVV10 single point (12 atoms, 36 k-points, spin-polarised): 30 s on 4 vCPUs (Intel Xeon).", "r²SCAN+rVV10 single point, 15 runs (light settings): from 10 s (12 atoms, 180 k-points) to 76 s (24 atoms, 75 k-points, spin-polarised) on 16 vCPUs (Intel Xeon), summing to 9.7 min.", "r²SCAN+rVV10 relaxation, 2 runs (12 atoms): 50 s (150 k-points, 7 steps) and 65 s (336 k-points, 4 steps) on 16 vCPUs (Intel Xeon).", "r²SCAN+rVV10 single point with band energies (12 atoms, 180 k-points, bands at 227 k-points): 52 s on 16 vCPUs (Intel Xeon).", "r²SCAN+rVV10 single point with density of states (12 atoms, 72 k-points, 576-point k-mesh for the density of states): 25 s on 16 vCPUs (Intel Xeon).", "r²SCAN+rVV10+SOC single point with density of states (12 atoms, 72 k-points, 576-point k-mesh for the density of states): 71 s on 16 vCPUs (Intel Xeon).", "Together these used 3.8 vCPU-hours."]}}